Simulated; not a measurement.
{"formula": "Ag2MgSnSe4", "space_group": "I-42m", "property": "electric field gradients and quadrupole couplings", "method": {"name": "r²SCAN+rVV10", "program": "dft", "known_error": "In our tests on 74 crystals, 83 quadrupole couplings of various elements lay typically 10% from the measured ones, and within 25% four times in five, though small ones can be far off."}, "notes": ["The gradients are for atoms at rest. Vzz is the tensor's principal value of largest size. A coupling is the size of eQVzz/h, for the isotope's tabulated quadrupole moment Q (Stone, IAEA, INDC(NDS)-0833, 2021).", "Spin–orbit coupling is left out, which can move the gradients at and beside Sn. In our tests it moved some heavy elements' by next to nothing, and Bi's in Bi₂Se₃ by over half.", "The remaining notes are on the crystal's structure and ground state.", "r²SCAN+rVV10 puts Cu's and Ag's filled d levels too high, so such a compound's gap is typically 0.6 to 1.1 eV too narrow, and can close."], "caution": "The crystal's structure or ground state is in some doubt; see the notes after the results.", "structure": {"cell": {"a": 5.906, "c": 12.373}, "sites": [["Ag", "4d", 0, 0.5, 0.25], ["Mg", "2a", 0, 0, 0], ["Sn", "2b", 0, 0, 0.5], ["Se", "8i", 0.2475, 0.2475, 0.3788]], "relaxed_in": "r²SCAN+rVV10", "starting_structure": "a calculated one, made by putting other elements into a structure from the Materials Project or the Crystallography Open Database and relaxing it with the learned potential PET-OMat"}, "values": {"sites": {"Ag": {"Vzz_1e21_V_per_m2": -3.61, "asymmetry": 0.0}, "Mg": {"Vzz_1e21_V_per_m2": 0.51, "asymmetry": 0.0, "Vzz_axis": "along c", "isotope": "25Mg", "quadrupole_coupling_size_MHz": 2.47, "highest_NQR_line_MHz": 0.741}, "Sn": {"Vzz_1e21_V_per_m2": 1.61, "asymmetry": 0.0}, "Se": {"Vzz_1e21_V_per_m2": 28.7, "asymmetry": 0.12}}}, "ground_state": {"method": "r²SCAN+rVV10", "program": "dft", "energy_above_hull_meV_per_atom": 32, "magnetic_order": "none"}, "notes_on_the_results": {"notes": ["The remaining notes are on the crystal's structure and ground state.", "Another structure of this formula, one from Alexandria in space group I-4, lies 13 meV per atom below the crystal."]}, "run_times": {"this_property": ["r²SCAN+rVV10 single point with electric field gradients (8 atoms, 200 k-points): 22 s on 4 vCPUs (AMD EPYC)."]}}